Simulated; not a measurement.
{"formula": "TlHgGaF6", "space_group": "P312", "property": "effective masses", "method": {"name": "r²SCAN without spin–orbit coupling or phonons, as the bare bands' conductivity masses, averaged over each edge's carriers at 300 K", "program": "The DFT code and BoltzTraP2 26.3.1", "known_error": "In our tests against HSE06 with spin–orbit coupling, r²SCAN's mean masses were 8% off for the electrons of 12 semiconductors and 13% off for the holes of nine, which were mostly too light."}, "notes": ["A carrier's mass is the harmonic mean over directions.", "The distance to the next band is the least at one k-point, among the states within 0.1 eV of the edge.", "Spin–orbit coupling on its heavy atoms can change the masses markedly.", "Coordinates of k are in the reciprocal axes of the conventional cell.", "The remaining notes are on the crystal's structure and ground state.", "Without spin–orbit coupling, the gap in r²SCAN of a halide of Tl or Pb is typically about 10% too narrow."], "structure": {"cell": {"a": 5.726, "c": 5.65}, "sites": [["Tl", "1a", 0, 0, 0], ["Hg", "1d", "1/3", "2/3", 0.5], ["Ga", "1f", "2/3", "1/3", 0.5], ["F", "6l", 0.4016, 0.0525, 0.6914]], "relaxed_in": "r²SCAN", "starting_structure": "a calculated one from the Alexandria database"}, "values": {"electron_mass_mₑ": 0.77, "electron_masses_by_direction_mₑ": {"in the ab plane": 0.74, "along c": 0.86}, "electron_density_of_states_mass_mₑ": 0.75, "effective_density_of_conduction_states_at_300_K_per_cm3": 1.6e+19, "conduction_bottom_at": "A", "distance_to_the_next_conduction_band_eV": 3.82, "hole_mass_mₑ": 1.6, "hole_masses_by_direction_mₑ": {"in the ab plane": 1.8, "along c": 1.3}, "hole_density_of_states_mass_mₑ": 2.4, "effective_density_of_valence_states_at_300_K_per_cm3": 9.3e+19, "valence_top_at": "near k = (0.66, −0.32, 0.2)", "distance_to_the_next_valence_band_eV": 0.94}, "ground_state": {"method": "r²SCAN", "program": "dft", "energy_above_hull_meV_per_atom": 36, "magnetic_order": "none"}, "run_times": {"this_property": ["r²SCAN single point with band energies, 3 runs (9 atoms, 4×4×4 k-mesh): from 6 s (bands at 1 k-point) to 13 s (bands at 52 k-points) on 4 vCPUs, summing to 30 s.", "r²SCAN single point with band energies, 3 runs (9 atoms, 4×4×4 k-mesh): from 9 s (bands at 205 k-points) to 12 s (bands at 320 k-points) on 16 vCPUs (AMD EPYC), summing to 33 s.", "BoltzTraP2, band interpolation and Boltzmann transport (9 atoms, 2 bands, 251 irreducible k-points): 5 s on 4 vCPUs (Intel Xeon).", "Together these used 11 vCPU-minutes."]}}